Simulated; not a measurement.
{"formula": "YSiO2N", "space_group": "C2/c", "property": "point defect", "of": {"defect": "P on Si's site", "site": ["Si", "8f", 0.0798, 0.1722, 0.6288]}, "method": {"name": "DD-RSH-CAM supercell at one k-point, with the atoms held where r²SCAN left them after a search in PBEsol, and corrected for its size", "program": "VASP 6.6.1, with our DFT code for the band gap and the permittivities, and pydefect 0.10.1 for the correction", "known_error": "Seventeen donors' levels were 0.19 eV from measured ones on average, but the six deeper than 0.1 eV were 0.4 off and the worst 1.7."}, "notes": ["Only the nearest neighbours are listed, so longer bonds may be left out.", "In our tests on nine oxides of Zn, Cd or main-group metals, DD-RSH-CAM's gap was always wider than the measured one, by 0.7 eV on average. So this gap may be too wide, and levels may lie nearer one edge or both than is given.", "The remaining notes are on the crystal's structure and ground state.", "The gap in r²SCAN is typically 20 to 30% too narrow, by our tests."], "caution": "Some of these results are doubtful; see the notes after them.", "structure": {"cell": {"a": 7.03, "b": 12.197, "c": 18.19, "beta": 90.86}, "sites": [["Y", "4a", 0, 0, 0], ["Y", "4e", 0, 0.0084, 0.25], ["Y", "4e", 0, 0.3186, 0.25], ["Y", "4e", 0, 0.6551, 0.25], ["Y", "8f", 0.0196, 0.3344, 0.5006], ["Si", "8f", 0.0798, 0.1722, 0.6288], ["Si", "8f", 0.205, 0.2106, 0.1211], ["Si", "8f", 0.2161, 0.4562, 0.125], ["O", "8f", 0.1383, 0.1535, 0.1982], ["O", "8f", 0.1435, 0.1555, 0.042], ["O", "8f", 0.1641, 0.4841, 0.7028], ["O", "8f", 0.1663, 0.483, 0.5465], ["O", "8f", 0.1942, 0.1769, 0.708], ["O", "8f", 0.1966, 0.175, 0.5516], ["N", "8f", 0.0421, 0.0524, 0.8732], ["N", "8f", 0.0538, 0.2888, 0.8746], ["N", "8f", 0.0966, 0.3355, 0.123]], "relaxed_in": "r²SCAN", "starting_structure": "a measured one from the Crystallography Open Database"}, "values": {"host_band_gap_eV": 7.11, "stable_charges": null, "transition_levels": [{"charges": "+1/-1", "above_valence_band_eV": 5.5, "below_conduction_band_eV": 1.61}, {"charges": "-1/-3", "above_valence_band_eV": null, "below_conduction_band_eV": null}]}, "ground_state": {"method": "r²SCAN", "program": "our DFT code", "energy_above_hull_meV_per_atom": 0, "magnetic_order": "none"}, "notes_on_the_results": {"notes": ["By its imaginary polar vibration the perfect crystal would distort at 0 K, and these numbers are for the undistorted form.", "Charges from +1 to −3 were calculated, in a supercell of 180 atoms whose images lie 12.2 Å apart. There, at one mean-value k-point, away from Γ, VASP relaxed 22 defect structures with PBEsol, and then, with r²SCAN, the best at each charge that the defect held. A relaxation stops, often at its first step in the second functional, once it is predicted to gain under 4 meV more in the first or 8 meV in the second, and that gain is counted. One that runs out of steps may have up to 50 meV left. The size correction (after Kumagai and Oba) uses a static permittivity taken as 11 to 32 by axis. In our DFT code's perturbation theory with r²SCAN a polar vibration is imaginary, at 31i cm⁻¹, so the crystal has no static permittivity of its own, and that vibration is taken as real and very soft. Of three sites it is on the one that is lowest at a charge of +1, by 0.02 and 0.03 eV in PBEsol. Its other charges were started only there, and on another site its levels may differ.", "VASP then ran DD-RSH-CAM on six of the defect's structures and on the perfect cell, with the atoms held. Those are the states that were stable in r²SCAN or might become so, and the hybrid hasn't tested any other charge. The valence-band top is the perfect cell's highest level, moved by r²SCAN's step from its k-point to the true top, and the gap of 7.1 eV is DD-RSH-CAM's by our DFT code. DD-RSH-CAM's share of exact exchange falls from 100% at short range to 28% at long range, which is the inverse of the crystal's electronic permittivity, and is half way between at 0.3 Å.", "The study in r²SCAN has these doubts. At a charge of −3, but for the move of the conduction-band bottom to HSE06's, electrons are bound hardly more deeply than in the perfect crystal, if at all, and may lie on the host. So that charge isn't counted. Whether a charge more negative than −1 is stable isn't known, since that turns on an energy that this method can't give. The hybrid ran only on its structures, so a level beside a charge of −3 isn't settled here either.", "As the Fermi level rises through the gap, the defect's charge seems to go from +1 to −1, then −3. (+1/−1) lies 5.50 eV above the valence-band top and 1.61 eV below the conduction-band bottom. It takes more than one electron at once (negative U), and there the charge 0 lies 1.34 eV higher. (−1/−3) isn't settled, and came out 6.26 eV above the valence-band top and 0.85 eV below the conduction-band bottom. It takes more than one electron at once (negative U), and there the charge −2 lies 0.16 eV higher.", "Counting from the valence-band top, the study from r²SCAN's energies, in HSE06's gap of 5.8 eV, has (+1/−1) at 4.40 eV; (−1/−3) at 5.07 eV. That puts (+1/−1) 1.37 eV and (−1/−3) 0.70 eV below HSE06's conduction-band bottom. Not all of that study's levels are settled.", "At a charge of +1, it has 2 O at 1.55 Å and 2 N at 1.61 Å, where Si had 2 O at 1.64 Å and 2 N at 1.70 Å. At a charge of −1, it has 2 N at 1.68 Å and 1 O at 1.68 Å, where Si had 2 O at 1.64 Å and 2 N at 1.70 Å (of which 1 O is now 2.62 Å away), and lies 0.3 Å off the site, and one O atom has moved 1.2 Å away from the defect's site. At a charge of −3, it has 1 N at 1.67 Å and 1 O at 1.68 Å, where Si had 2 O at 1.64 Å and 2 N at 1.70 Å (of which 1 O is now 2.87 Å away and 1 N is now 3.80 Å away), and lies 1.6 Å off the site, and one O atom has moved 0.7 Å away from the defect's site.", "At a charge of −1, DD-RSH-CAM leaves a force of 0.9 eV/Å, net of any in the perfect cell, on an atom, so that state might gain up to some tenths of an eV by relaxing."]}, "run_times": {"this_property": ["Our DFT code, r²SCAN DFPT permittivity and Born charges with their ground state (60 atoms, 12 k-points, further k-points of its own for the field's response): 54 s on 16 vCPUs (Intel Xeon).", "Our DFT code, RPA@r²SCAN dielectric matrix at one q-point with its ground state (60 atoms, 3 k-points, 3,253 empty bands, 100 eV screening cutoff): 10 min on 16 vCPUs (Intel Xeon).", "Our DFT code, DD-RSH-CAM single point (60 atoms, 9 k-points): 9.6 min on 16 vCPUs (Intel Xeon).", "Our DFT code, DD-RSH-CAM's screened stand-in single point with band energies (60 atoms, 9 k-points, bands at 4 k-points): 17 min on 16 vCPUs (Intel Xeon).", "Our DFT code, r²SCAN single point (60 atoms, 12 k-points): 6 s on 16 vCPUs (AMD EPYC).", "Our DFT code, HSE06 single point with band energies (60 atoms, 9 k-points, bands at 4 k-points): 9.0 min on 16 vCPUs (AMD EPYC).", "Our DFT code, r²SCAN single point with band energies (60 atoms, 30 k-points, bands at 4 k-points): 13 s on 16 vCPUs (AMD EPYC).", "Our DFT code, r²SCAN DFPT Γ-point phonons, permittivity and Born charges with their ground state (60 atoms, 12 k-points, further k-points of its own for the field's response): 3.6 min on 16 vCPUs (AMD EPYC).", "pydefect, finite-size charge corrections, 33 runs: 2 to 9 s each on 4 vCPUs, summing to 1.7 min.", "Its runs, timed or not, include those on the perfect crystal, and the semilocal search for the defect's structures."]}}